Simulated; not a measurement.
{"step": "Al(N(CH3)2)I* → AlI* + N(CH3)2*", "face": "θ-CuAl₂(001)", "about": "Part of a network of reactions for the thermal atomic layer deposition of CuAl2 on itself. The slab was cut from the crystal at rev-vdW-DF2's lattice (a = 6.044, c = 4.870 Å), and is 7.1 Å thick, with its lowest 55% of atoms held and Al outermost. In rev-vdW-DF2 it had the lowest surface energy of 29 endings of 9 low-index faces that aren't polar, each in its smallest cell, at chemical potentials midway between those of the film's equilibria with its two neighbouring solids. In rev-vdW-DF2's tests of this slab with Cl, CO and an adatom, a finer k-mesh than the energies' moved an energy of adsorption by up to 0.07 eV (5.8%), a wider cell (where the site was the same) by 0.02 eV (1.8%), and more held layers by 0.10 eV (8.0%), where the percentages are of those energies' mean size. The film is taken to be this form of the crystal, though it may grow in another, or be amorphous.", "method": "Plane-wave PAW DFT in our DFT code. rev-vdW-DF2 made the structures and vibrations, from starts that learned potentials proposed, and r²SCAN+rVV10, optB88-vdW and RPBE are single points on those structures. optB88-vdW is close kin to rev-vdW-DF2, so their agreement shows little, and RPBE has no dispersion, so it binds large fragments too weakly. A star marks what is adsorbed. Each fragment is alone in its cell on a clean face, where a film that grows is crowded and rough. Energies are electronic, with no zero-point energy unless they say so. The slab is Al64Cu24, with its lowest 48 atoms held, in a cell of 1.46 nm² by 25 Å, with a dipole correction. Its k-mesh is 3×3 for structures and 3×3 for energies, which are extrapolated from a Gaussian smearing of 0.2 eV. Each energy had a search for lower electronic states. rev-vdW-DF2's also tested for a magnet, and the other methods have spin only where it found one. Wavenumbers are with the slab held still, so by the reduced mass the stretch of a bond to one of its atoms is too low, by up to about half where that atom is much the lighter. Reactants and products are each at their lowest found, and apart, from runs that aren't among those timed here. Atoms count as bonded within 1.22 times the sum of their covalent radii plus 0.1 Å, and hollows of different stacking aren't told apart.", "search": "The learned potential PET-MAD began 18 scans and 40 guesses with the bonds half made, and refined the lowest, which it also tried at 24 other places. Another learned potential climbed from 32 copies of the lowest tops. DFT tried 4 of the lowest paths, and a lower one may exist. Moves between sites and conformers are taken to be faster than the step. One calculator jumped between all these structures, which is the likely cause of any warning on its trajectory's energy.", "known_errors": ["Against 15 barriers of small molecules on Ru, Rh, Ir and NiAl, derived from measurements (three are those of functionals that match molecular beams, one of them RPBE), the mean absolute error was 0.41 eV (46% of the mean size) in rev-vdW-DF2, 0.50 (55%) in r²SCAN+rVV10, 0.35 (39%) in optB88-vdW and 0.16 (18%) in RPBE. On average rev-vdW-DF2 put the 7 from the gas 0.56 eV (77%) too low, the 5 splittings on the surface 0.29 eV (31%) too low and the 3 recombinations 0.28 eV (22%) too high. In rev-vdW-DF2, 29 differences between them of over 0.2 eV (0.87 on average) were 58% off, and 86% had the right sign. So rev-vdW-DF2 missed our pass mark (0.2 eV and 25%, with differences under 50% off and 85% right in sign). RPBE met it. Trends between faces are barely tested. No measured case had a halogen, a precursor or a large ligand, or was on Mo or a silicide.", "In all 26 whole reactions that were checked against tabulated enthalpies (of metal halides, carbonyls and RuO₄), all four methods put the way from the gaseous precursor to the film too far uphill, by a mean 1.6 to 1.9 eV a molecule (47% to 57% of the mean size). Their spread doesn't show this error, and how it's shared among the steps is unknown.", "A random 162 steps were searched again on PET-MAD alone, about three times as hard and from another seed. In rev-vdW-DF2 its top was over 0.1 eV lower (about 14% of a typical barrier) in 24, and that much higher in 11. Only 10 of the lower ones were converged saddles that lead to the products, and those were at most 0.5 eV lower.", "As a test of the program alone, VASP made r²SCAN+rVV10 single points on the same structures for 1099 steps of smaller fragments without spin. Its barriers differed from our DFT code's by a mean 0.004 eV (0.6% of their mean size), and by at most 0.03."], "outcome": "The top is a saddle that was converged on DFT's forces, with a negative curvature along its mode. DFT relaxations from its two sides gave the structures before and after it. Those could stop at 0.05 eV/Å, so either may be a shelf and no true minimum.", "top_above_the_reactants_eV": {"rev-vdW-DF2": 0.97, "r²SCAN+rVV10": 1.19, "optB88-vdW": 1.04, "RPBE": 1.01, "range": "0.22 eV, 21% of their mean size (0.22 eV without RPBE)"}, "reaction_energy_eV": {"rev-vdW-DF2": 0.59, "r²SCAN+rVV10": 0.58, "optB88-vdW": 0.73, "RPBE": 0.65, "range": "0.15 eV, 24% of their mean size (0.15 eV without RPBE)", "signs": "agree"}, "rates": {"about": "By transition-state theory, at kT/h over the highest in free energy of the top and the two sides, with no tunnelling, diffusion or count of equivalent paths. Where two fragments meet, a constant is per site, and is to be multiplied by both coverages. The adsorbate's atoms vibrate harmonically on a rigid slab, with imaginary modes and those under 50 cm⁻¹ raised to that, which understates the entropy of what is loosely bound.", "°C": [200, 300, 400], "forward": {"rev-vdW-DF2_zero_point_change_to_the_top_eV": -0.07, "rev-vdW-DF2_prefactor_over_the_top_at_300_°C_per_s": "5.8e+13", "log10_rate_constant_per_s": {"rev-vdW-DF2": [4.2, 5.9, 7.1], "r²SCAN+rVV10": [1.8, 3.9, 5.4], "optB88-vdW": [3.4, 5.2, 6.6], "RPBE": [3.8, 5.6, 6.8], "range": [2.4, 2.0, 1.7], "range_without_RPBE": [2.4, 2.0, 1.7]}}, "backward": {"rev-vdW-DF2_zero_point_change_to_the_top_eV": -0.02, "rev-vdW-DF2_prefactor_over_the_top_at_300_°C_per_s": "7.8e+12", "log10_rate_constant_per_s": {"rev-vdW-DF2": [9.1, 9.8, 10.3], "r²SCAN+rVV10": [6.6, 7.7, 8.5], "optB88-vdW": [9.8, 10.3, 10.7], "RPBE": [9.3, 10.0, 10.4], "range": [3.2, 2.6, 2.2], "range_without_RPBE": [3.2, 2.6, 2.2]}}}, "in_rev-vdW-DF2": {"apart": {"Al(N(CH3)2)I*": "Al to 3 Al; N to 1 Al", "AlI*": "Al to 4 Al and 1 Cu; I to 1 Al", "N(CH3)2*": "N to 2 Al"}, "along_the_path": {"before": {"eV_against_the_top_on_the_structures_mesh": -0.8, "parting_Al1–N6_Å": 1.98, "bonded": "Al to 3 Al; N to 1 Al"}, "top": {"eV_against_the_top_on_the_structures_mesh": 0.0, "parting_Al1–N6_Å": 3.06, "bonded": "Al to 2 Al and 1 Cu; N to 1 Al; I to 1 Al"}, "after": {"eV_against_the_top_on_the_structures_mesh": -0.07, "parting_Al1–N6_Å": 4.22, "bonded": "Al to 4 Al and 1 Cu; N to 1 Al; I to 1 Al"}}, "at_the_top": {"bonds_to_the_slab_Å": {"Al1–Al(s)": [2.57, 2.59], "Al1–Cu(s)": [2.95], "N6–Al(s)": [1.85], "I11–Al(s)": [2.82]}, "own_bonds_Å": {"C2–N6": 1.45, "N6–C7": 1.45, "Al1–I11": 2.86}, "bader_charge_e": -1.1, "bader_charges_e": {"Al1": 0.42, "C2": 0.34, "N6": -1.38, "C7": 0.34, "I11": -0.71}, "work_function_eV": {"clean": 4.06, "with_it": 4.11}, "d_band_centre_of_the_bonded_atoms_when_clean_eV": -3.8, "largest_move_of_a_slab_atom_Å": 0.38, "wavenumbers_cm-1": "78i 29 38 58 70 94 101 149 216 225 230 238 266 271 494 933 1038 1066 1105 1141 1219 1382 1400 1405 1420 1433 1449 2835 2839 2887 2895 2930 2965", "structure_Å": "Al1 0.00 0.00 1.77; C2 3.51 -0.22 2.97; H3 3.47 -1.18 2.44; H4 4.58 -0.02 3.21; H5 2.98 -0.34 3.93; N6 2.92 0.84 2.17; C7 2.81 2.08 2.92; H8 2.23 1.92 3.85; H9 3.80 2.48 3.21; H10 2.28 2.85 2.33; I11 -2.16 -1.48 2.93; Cu(s) -1.09 -0.32 -0.95; Al(s) -0.26 1.97 0.11; Al(s) 1.10 -1.46 -0.03; Al(s) 2.95 0.75 0.32; Al(s) -2.09 -2.32 0.24"}}, "run_times": ["a search for a fragment's poses with the learned potential PET-MAD (99 atoms): 788 s on 16 vCPUs (Intel Xeon).", "a search for a step's saddles with the learned potential PET-MAD (99 atoms): 719 s on 16 vCPUs (AMD EPYC).", "rev-vdW-DF2 search for a saddle and its ends in our DFT code, with the learned potential PET-MAD choosing the steps, 2 runs (99 atoms): 1,352 to 2,162 s each on 16 vCPUs (Intel Xeon).", "rev-vdW-DF2 relaxation of a slab in our DFT code (88 atoms): 45 s on 16 vCPUs (AMD EPYC).", "rev-vdW-DF2 single point on a slab in our DFT code, with a search for lower electronic states, 3 runs (88 to 99 atoms): 29 to 918 s each on 16 vCPUs (AMD EPYC, Intel Xeon).", "r²SCAN+rVV10 single point on a slab in our DFT code, with a search for lower electronic states, 2 runs (88 to 99 atoms): 112 to 167 s each on 16 vCPUs (AMD EPYC).", "optB88-vdW single point on a slab in our DFT code, with a search for lower electronic states, 2 runs (88 to 99 atoms): 32 to 71 s each on 16 vCPUs (AMD EPYC, Intel Xeon).", "RPBE single point on a slab in our DFT code, with a search for lower electronic states, 2 runs (88 to 99 atoms): 34 to 41 s each on 16 vCPUs (AMD EPYC).", "searches for saddles and their ends with a learned potential, and not DFT (99 atoms): 33 s on one shared H100.", "rev-vdW-DF2 force constants of an adsorbate by finite differences in our DFT code, 2 runs (99 atoms): 1,317 to 3,127 s each on 16 vCPUs (Intel Xeon)."]}